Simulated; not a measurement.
{"formula": "AcBi3S6", "space_group": "P2_1/m", "property": "point defect", "of": {"defect": "Mg on Ac's site"}, "method": {"name": "DD-RSH-CAM supercell at one k-point, with the atoms held where r²SCAN+rVV10 left them after a search in PBEsol, and corrected for its size", "program": "VASP 6.6.1, with our DFT code for the band gap and the permittivities, and pydefect 0.10.1 for the correction", "known_error": "Four deep acceptors' levels were 0.4 to 1.2 eV deeper than measured."}, "notes": ["Charges from +1 to −1 were calculated, in a supercell of 60 atoms whose images lie 11.6 Å apart. There, at one mean-value k-point, away from Γ, VASP relaxed ten defect structures with PBEsol, and then, with r²SCAN+rVV10, the best at each charge that the defect held. A relaxation stops, often at its first step in the second functional, once it is predicted to gain under 4 meV more in the first or 8 meV in the second, and that gain is counted. One that runs out of steps may have up to 50 meV left. The size correction (after Kumagai and Oba) uses a static permittivity of 22 to 51 by axis.", "This Mg has no valence electron left to give once the defect's charge is −1, so at +1 the further holes are on the host's atoms. Only the nearest neighbours are listed, so longer bonds may be left out.", "The remaining notes are on the crystal's structure and ground state.", "Without spin–orbit coupling, the gap in r²SCAN+rVV10 of a compound of Pb, Bi or Po can be far wider than the real one, as it is in PbTe and Bi₂Te₃.", "With spin–orbit coupling a gap in r²SCAN+rVV10 is usually too narrow, so it needn't be nearer the real one than the gap without."], "structure": {"cell": {"a": 11.604, "b": 4.088, "c": 11.766, "beta": 107.63}, "sites": [["Bi", "2e", 0.0551, 0.25, 0.1645], ["Bi", "2e", 0.3445, 0.25, 0.9042], ["Bi", "2e", 0.814, 0.25, 0.5206], ["Ac", "2e", 0.4545, 0.25, 0.3059], ["S", "2e", 0.0256, 0.25, 0.3835], ["S", "2e", 0.0996, 0.25, 0.9259], ["S", "2e", 0.3816, 0.25, 0.5353], ["S", "2e", 0.5745, 0.25, 0.8969], ["S", "2e", 0.6994, 0.25, 0.2486], ["S", "2e", 0.7572, 0.25, 0.7247]], "relaxed_in": "r²SCAN+rVV10", "starting_structure": "a calculated one from the Open Quantum Materials Database"}, "values": {"host_band_gap_eV": 2.1, "stable_charges": [1, -1], "transition_levels": [{"charges": "+1/-1", "above_valence_band_eV": 0.91, "below_conduction_band_eV": 1.19}]}, "ground_state": {"method": "r²SCAN+rVV10", "program": "our DFT code", "energy_above_hull_meV_per_atom": 0, "magnetic_order": "none"}, "notes_on_the_results": {"notes": ["VASP then ran DD-RSH-CAM on three of the defect's structures and on the perfect cell, with the atoms held. Those are the states that were stable in r²SCAN or might become so, and the hybrid hasn't tested any other charge. The valence-band top is the perfect cell's highest level, moved by r²SCAN's step from its k-point to the true top, and the gap of 2.1 eV is DD-RSH-CAM's by our DFT code. These values leave out spin–orbit coupling, which narrows the ground state's gap by 0.62 eV. DD-RSH-CAM's share of exact exchange falls from 100% at short range to 11% at long range, which is the inverse of the crystal's electronic permittivity, and is half way between at 0.4 Å.", "As the Fermi level rises through the gap, the defect's charge goes from +1 to −1. (+1/−1) lies 0.91 eV above the valence-band top and 1.19 eV below the conduction-band bottom. It takes more than one electron at once (negative U), and there the charge 0 lies 0.59 eV higher.", "Counting from the valence-band top, the study from r²SCAN+rVV10's energies, in HSE06's gap of 2.0 eV, has (+1/−1) at 0.74 eV. That puts (+1/−1) 1.30 eV below HSE06's conduction-band bottom.", "At a charge of −1, it has 4 S at 2.51 to 2.71 Å, where Ac had 8 S at 3.02 to 3.13 Å (of which 4 S are now 3.53 to 3.78 Å away), and lies 0.8 Å off the site. At a charge of +1, it has 5 S at 2.50 to 3.05 Å, where Ac had 8 S at 3.02 to 3.13 Å (of which 3 S are now 3.42 to 3.99 Å away), and lies 0.9 Å off the site, and one S atom has moved 1.4 Å towards the defect's site, and two S have formed a bond of 2.11 Å."]}, "run_times": {"this_property": ["Our DFT code, r²SCAN DFPT permittivity and Born charges with their ground state, 2 runs (20 atoms): 13 min (36 k-points, 144-point k-mesh for the field's response in a reduced basis) and 20 min (120 k-points, 384-point k-mesh for the field's response in a reduced basis) on 16 vCPUs (Intel Xeon).", "Our DFT code, RPA@r²SCAN dielectric matrix at one q-point with its ground state (20 atoms, 2 k-points, 2,219 empty bands, 100 eV screening cutoff): 94 s on 16 vCPUs (AMD EPYC).", "Our DFT code, DD-RSH-CAM single point (20 atoms, 15 k-points): 3.0 min on 16 vCPUs (Intel Xeon).", "Our DFT code, DD-RSH-CAM's screened stand-in single point with band energies (20 atoms, 15 k-points, bands at 3 k-points): 3.7 min on 32 vCPUs (Intel Xeon).", "Our DFT code, r²SCAN single point, 2 runs (20 atoms): 63 s (18 k-points) and 72 s (84 k-points) on 4 vCPUs (Intel Xeon).", "Our DFT code, r²SCAN single point with band energies, 3 runs (20 atoms, 18 k-points): from 47 s (bands at 35 k-points) to 75 s (bands at 67 k-points) on 4 vCPUs (Intel Xeon), summing to 3.2 min.", "Our DFT code, r²SCAN single point with band energies (20 atoms, 48 k-points, bands at 4 k-points): 26 s on 16 vCPUs (Intel Xeon).", "Our DFT code, HSE06 single point with band energies (20 atoms, 15 k-points, bands at 3 k-points): 1.9 min on 32 vCPUs (Intel Xeon).", "Our DFT code, r²SCAN DFPT Γ-point phonons, permittivity and Born charges with their ground state (20 atoms, 36 k-points, 144-point k-mesh for the field's response in a reduced basis): 36 min on 16 vCPUs (Intel Xeon).", "pydefect, finite-size charge corrections, 11 runs: 2 to 3 s each on 4 vCPUs (AMD EPYC), summing to 29 s.", "Its runs, timed or not, include those on the perfect crystal, and the semilocal search for the defect's structures."]}}